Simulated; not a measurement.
{"formula": "Li3Mn4PaO12", "space_group": "Im-3", "property": "effective masses", "method": {"name": "r²SCAN+U without spin–orbit coupling or phonons, as the bare bands' conductivity masses, averaged over each edge's carriers at 300 K", "program": "The DFT code and BoltzTraP2 26.3.1"}, "notes": ["The distance to the next band is the least at one k-point, among the states within 0.1 eV of the edge.", "A density-of-states mass is that of one band with both spins which would hold as many carriers.", "The moments are held in their order, which a real crystal may have lost at 300 K. Another order, even of nearly the same energy, can halve or double a heavy mass.", "These masses can depend strongly on the U, and with the same U two codes differed by a quarter in one of our tests. Real carriers in such a crystal may hop as small polarons, which are left out.", "In reality an actinide's 5f bands are much changed by spin–orbit coupling and by correlation, which are left out, so the figures for any edge that is made of them are only a rough guide.", "Coordinates of k are in the reciprocal axes of the conventional cell.", "The remaining notes are on the crystal's structure and ground state.", "Few compounds of Pa have been made, so a missing competing phase is likelier than usual.", "In our tests on oxides, the gap in r²SCAN with a U missed measured ones by 0.5 eV on average, and was about as often too wide as too narrow.", "r²SCAN+U can choose the wrong magnetic order, or give one to a crystal that really has none."], "caution": "Some of these results are doubtful; see the notes after them.", "values": {"electron_mass_mₑ": 1.0, "electron_density_of_states_mass_mₑ": 1.8, "effective_density_of_conduction_states_at_300_K_per_cm3": 6.2e+19, "conduction_bottom_at": "Γ", "distance_to_the_next_conduction_band_of_its_spin_eV": 0.0, "distance_to_the_conduction_bottom_of_the_other_spin_eV": 0.61, "hole_mass_mₑ": 4.9, "hole_density_of_states_mass_mₑ": 11, "effective_density_of_valence_states_at_300_K_per_cm3": 9.6e+20, "valence_top_at": "near k = (0.65, 0, 0.3)", "distance_to_the_next_valence_band_of_its_spin_eV": 0.0, "distance_to_the_valence_top_of_the_other_spin_eV": 0.21}, "structure": {"cell": {"a": 7.215}, "sites": [["Li", "6b", 0, 0.5, 0.5], ["Mn", "8c", 0.25, 0.25, 0.25], ["Pa", "2a", 0, 0, 0], ["O", "24g", 0, 0.1814, 0.2873]], "relaxed_in": "r²SCAN+U (U = 1.7 eV on Mn)", "starting_structure": "a calculated one from the Alexandria database"}, "ground_state": {"method": "r²SCAN+U", "program": "dft", "energy_above_hull_meV_per_atom": 91, "magnetic_order": "ferromagnetic"}, "notes_on_the_results": {"notes": ["Two bands of one spin meet at the conduction bottom, to within 5 meV.", "HSE06 puts the valence top at N, so the holes' masses may differ from these.", "The gap of these bands, 1.18 eV, is well under HSE06's, 2.18, but HSE06 can overstate the gaps of such compounds, so either may be the nearer."], "on_the_method": {"known_error": "We have no test on magnets or on bands as narrow as its holes', whose masses depend strongly on the functional and the U, and whose real carriers often hop as small polarons."}}, "run_times": {"this_property": ["r²SCAN+U single point with band energies, 6 runs (20 atoms, 6×6×6 k-mesh, spin-polarised): from 21 s (bands at 23 k-points) to 65 s (bands at 320 k-points) on 16 vCPUs (Intel Xeon), summing to 4.3 min.", "r²SCAN+U single point with band energies (20 atoms, 6×6×6 k-mesh, bands at 1 k-point, spin-polarised): 50 s on 4 vCPUs (Intel Xeon).", "BoltzTraP2, band interpolation and Boltzmann transport (20 atoms, 12 bands, 435 irreducible k-points): 20 s on 4 vCPUs (AMD EPYC).", "Together these used 74 vCPU-minutes."]}}